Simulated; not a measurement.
{"formula": "Tl4Tb3ErS8", "space_group": "R-3m", "property": "relaxed structure and formation energy", "method": {"name": "r²SCAN+rVV10", "program": "our DFT code"}, "notes": ["A learned potential took the relaxation's first steps, and DFT finished it. No distortion of lower symmetry was looked for, except any that an order of spins or orbitals brings, so the crystal may be unstable against one.", "The values with spin–orbit coupling rest on a further run, with no atom moved. All the others leave it out. In our tests on six compounds, our DFT code and VASP differed by 0.01 eV per atom on average in the coupling's effect on the formation energy.", "The hull is built from a list of measured and predicted phases of these elements, in the same method. Most of those were relaxed by a learned potential and then loosely by DFT, which in a few left the potential's cell as it was.", "A label such as Tl1 counts that element's sites, in the structure's order.", "Our list of phases has no other structure of this formula, so none was compared.", "Tb and Er are calculated as trivalent, with their 4f electrons held in the core, so those moments and levels are left out. Their PAW files are pslibrary's, regenerated with an added f projector that was set by agreement with VASP.", "Holding 4f in the core leaves false steps in formation energy from one lanthanide to the next. The energy above the hull mostly cancels these steps. A frozen 4f shell overstates the lanthanides' contraction. In our r²SCAN tests against measured cells, insulators' volumes were typically 2% too large with Pr or Nd and 1 to 2% too small with Dy to Tm, against 0.5% too large with Y, La or Lu.", "The gap in r²SCAN+rVV10 is typically 20 to 30% too narrow, by our tests.", "With spin–orbit coupling a gap in r²SCAN+rVV10 is usually too narrow, so it needn't be nearer the real one than the gap without.", "Its values with spin–orbit coupling are our DFT code's without it, plus the changes that VASP finds in r²SCAN, since our DFT code can't add it with our PAW files that hold 4f electrons in the core."], "caution": "Some of these results are doubtful; see the notes after them.", "structure": {"cell": {"a": 7.981, "c": 22.373}, "sites": [["Tl", "3a", 0, 0, 0], ["Tl", "9e", 0.5, 0, 0], ["Tb", "9d", 0.5, 0, 0.5], ["Er", "3b", 0, 0, 0.5], ["S", "6c", 0, 0, 0.2338], ["S", "18h", 0.165, 0.835, 0.5666]], "relaxed_in": "r²SCAN+rVV10", "before_relaxation": {"source": "a calculated one from the Alexandria database", "space_group": "R-3m", "cell": {"a": 8.074, "c": 22.558}, "sites": [["Tl", "3a", 0, 0, 0], ["Tl", "9e", 0.5, 0, 0], ["Tb", "9d", 0.5, 0, 0.5], ["Er", "3b", 0, 0, 0.5], ["S", "6c", 0, 0, 0.233], ["S", "18h", 0.1652, 0.8348, 0.5659]]}}, "values": {"formation_energy_eV_per_atom": -1.735, "energy_above_hull_meV_per_atom": 1, "band_gap_eV": 1.71, "density_g_per_cm3": 6.94, "volume_Å3_per_atom": 25.71, "magnetic_order_without_4f_moments": "none", "formation_energy_with_spin_orbit_eV_per_atom": -1.699, "band_gap_with_spin_orbit_eV": 1.57, "dimensions_of_bonding": 3, "is_polar": false, "nearest_neighbours_Å": {"Er–S": 2.72, "Tb–S": 2.75, "Tl–S": 3.2}, "neighbours": {"Tl1": "6 S at 3.23 Å [TlS₆ octahedron, angles 77 to 103°]", "Tl2": "6 S at 3.20 Å [TlS₆ octahedron, angles 76 to 104°]", "Tb": "6 S at 2.75 Å [TbS₆ octahedron, angles 86 to 94°]", "Er": "6 S at 2.72 Å [ErS₆ octahedron]", "S1": "3 Tb at 2.75 Å and 3 Tl at 3.20 Å", "S2": "1 Er at 2.72 Å, 2 Tb at 2.75 Å and 3 Tl (2 at 3.20 and 1 at 3.23 Å)"}, "shortest_distances_of_other_pairs_Å": {"Tl–Tl": 3.99, "Tb–Tb": 3.99, "Tb–Er": 3.99}, "lowest_mixture_of_other_formulas": [{"formula": "TlTbS2", "space_group": "R-3m", "share_of_atoms": 0.75, "formation_energy_eV_per_atom": -1.734, "structure_is_from": "the Materials Project"}, {"formula": "TlErS2", "space_group": "R-3m", "share_of_atoms": 0.25, "formation_energy_eV_per_atom": -1.74, "structure_is_from": "the Materials Project"}], "energy_above_that_mixture_meV_per_atom": 1}, "notes_on_the_results": {"notes": ["Through its 6 S, Tl1 shares edges with 6 Tl and 6 Tb, and corners with 6 Er. Through its 6 S, Tl2 shares edges with 6 Tl, 4 Tb and 2 Er, and corners with 6 Tb. Through its 6 S, Tb shares edges with 6 Tl, 4 Tb and 2 Er, and corners with 6 Tl. Through its 6 S, Er shares edges with 6 Tl and 6 Tb, and corners with 6 Tl.", "The formation energy is relative to hcp Tl, hcp Tb (taken without spin, though weak 5d moments would lower that metal by about 20 meV per atom in r²SCAN with 4f frozen), hcp Er (taken without spin, though weak 5d moments would lower that metal by about 20 meV per atom in r²SCAN with 4f frozen) and orthorhombic S₈.", "No moments survive from a start with parallel spins.", "Whether the band gap is direct is left open, since the calculated cell is nearly 4 copies of a smaller one, whose bands it folds together.", "In VASP's r²SCAN, the gap with spin–orbit coupling is 1.63 eV, against 1.76 eV without it. Its band edges weren't searched for again with spin–orbit coupling, so its gap with that may be too wide."], "on_the_method": {"known_error": "On compounds with a large volume per atom in our tests, it missed measured formation enthalpies by 0.06 eV per atom and volumes by 1.7% on average. Its competing phases and elements may have used any of our builds. Put on one zero, their energies agreed within 0.13 meV per atom in nine of ten, but about one magnetic run in fifty ended in another state."}}, "run_times": {"relaxation_and_ground_state": ["The learned potential PET-OMat, first guess at the structure, which DFT may not use (16 atoms): 9 s on 4 vCPUs (Intel Xeon).", "Our DFT code, r²SCAN+rVV10 single point (16 atoms, 25 k-points, spin-polarised): 38 s on 4 vCPUs (Intel Xeon).", "Our DFT code, r²SCAN+rVV10 relaxation, 2 runs (16 atoms): 5 s (100 k-points, 2 steps) and 11 s (25 k-points, 5 steps) on 16 vCPUs.", "Our DFT code, r²SCAN+rVV10 single point with band energies (16 atoms, 25 k-points, bands at 38 k-points): 5 s on 16 vCPUs (AMD EPYC).", "Our DFT code, r²SCAN+rVV10 single point with band energies (16 atoms, 25 k-points, bands at 6 k-points): 16 s on 4 vCPUs (Intel Xeon)."]}}